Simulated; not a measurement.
{"property": "migration barrier, by several methods", "host": "BN", "host_structure": "zinc-blende", "defect": "interstitial Na", "charge": 1, "unpaired_electrons": 0, "definition": "The highest point of the lowest path that was found on which the guest can travel without end in at least one direction, counted from the defect's lowest form (a form is a relaxed local minimum), at a fixed charge and spin. As for diffusion in equilibrium, the path needn't pass through that form, though a guest that starts there has to get out of it first. The guest may take a host atom's site while that atom stays beside it (within 3.3 Å for the lowest form, unless the path has a lower one, and about 4.7 Å on the way, or 0.3 Å more in the larger cell). It leaves out the energy to form the defect, and any trapping at others. That path is r²SCAN's, for travel in all three dimensions. Only this charge was tried. It needn't be the stable one at a given Fermi level.", "in_every_method": "The structures are r²SCAN's, in fixed supercells on the host's r²SCAN lattice, and the other methods' values are at those. A method shares the doubts of those that it builds on. There is no zero-point, thermal or spin–orbit term, and the two functionals have no added dispersion term. The values are for supercells with no spin polarisation, and a state with opposite moments on two parts of the defect can be lower. A charged cell has a uniform background, and no correction, which would nearly cancel in a barrier.", "check_against_measurements": "Only the two functionals were set against measurements of anything like this defect. The search can miss a lower form or path, which no later method would mend, and a measured barrier can include trapping or be along a harder direction.", "methods": [{"method": "r²SCAN", "program": "dft", "how": "Plane-wave PAW DFT, on the host's r²SCAN lattice, with the supercell fixed and all atoms free. Forms were relaxed from many starts and joined by climbing-image elastic bands, in r²SCAN at 420 eV, in 128 sites with one mean-value k-point. The search then went on from its low forms and hops in 432 sites with the Γ point. In all it took 52 relaxations and 22 bands in r²SCAN. r²SCAN's barrier is from single points on the deciding structures, at 520 eV with one mean-value k-point. Those runs were made earlier, and aren't among the times below.", "known_error": "It missed 10 loosely measured barriers of interstitials, most in nitrides, by 0.43 eV on average (at worst 1.15 too low).", "barrier_eV": 1.76}, {"method": "HSE06", "program": "dft", "how": "r²SCAN's value, plus the change from r²SCAN to HSE06 in self-consistent single points, in 128 sites at 520 eV with one mean-value k-point.", "known_error": "With its own structures it did about as well as r²SCAN on those.", "barrier_eV": 1.82}, {"method": "RPA+ on r²SCAN's orbitals", "program": "dft", "how": "r²SCAN's value, plus the change from r²SCAN to exact exchange with random-phase correlation and a local short-range correction, evaluated once on r²SCAN's orbitals. That is for the whole cell of 128 sites at 500 eV, without the cores' correlation, at the one k-point (½, ½, 0).", "known_error": "It wasn't checked on this sort of defect, and was no nearer than r²SCAN to other guests' measured barriers. Another k-point moved its change by up to 0.24 eV in a test with a small gap, and by 0.03 or less in four others.", "barrier_eV": 2.06, "each_run_with_its_scf": ["12.2 minutes on 32 vCPUs, with 21 GiB", "13.1 minutes on 32 vCPUs, with 21 GiB"]}, {"method": "RPA+ on HSE06's orbitals", "program": "dft", "how": "HSE06's value, plus the change from HSE06 to exact exchange with random-phase correlation and a local short-range correction, evaluated once on HSE06's orbitals. That is for the whole cell of 128 sites at 500 eV, without the cores' correlation, at the one k-point (½, ½, 0).", "known_error": "It wasn't checked on this sort of defect, and was no nearer than r²SCAN to other guests' measured barriers. Other k-points moved its change by up to 0.05 eV in five hops in Si and Ge.", "barrier_eV": 2.05, "each_run_with_its_scf": ["15.5 minutes on 32 vCPUs, with 27 GiB", "10.5 minutes on 32 vCPUs, with 28 GiB"]}, {"method": "CCSD(T) embedded in RPA+", "program": "dft", "how": "The value in RPA+ on HSE06's orbitals, plus the change when coupled cluster with singles, doubles and perturbative triples replaces it for 56 electrons on and around 1 Na, 6 N and 4 B, in the same cell and at the same k-point. It keeps about 8 to 11 virtual natural orbitals for each occupied one, with an MP2 correction for more. The rest of the crystal stays in RPA+.", "known_error": "It wasn't checked on this sort of defect, and was no nearer than r²SCAN to other guests' measured barriers. A larger region or more virtual orbitals moved it by up to 0.03 eV in five simple closed-shell hops.", "barrier_eV": 1.97, "each_run_with_its_scf_and_rpa": ["38.8 minutes on 32 vCPUs, with 33 GiB", "34.5 minutes on 32 vCPUs, with 31 GiB"]}], "warnings_in_those_runs": {"correlation_precision": "With these settings, the correlated method runs partly below double precision."}, "structures": {"about": "r²SCAN's places in the smaller cell, in Å, of the atoms near the change, at the minimum and then at the saddle, where like atoms are paired by nearness. The saddle needn't lie beside the minimum, so the arrows needn't show a single hop, and an atom's periodic image may be nearer to the guest than the place that is shown. A star marks CCSD(T)'s region.", "unit_cell_ang": [[3.61, 0.0, 0.0], [0.0, 3.61, 0.0], [0.0, 0.0, 3.61]], "supercell_ang": [[0.0, 7.219, 7.219], [7.219, 0.0, 7.219], [7.219, 7.219, 0.0]], "atoms": ["Na* 0.00 0.00 0.00 → 0.59 -0.56 -0.57", "N* 1.90 0.00 0.00 → 2.06 0.21 0.00", "N* 0.00 0.00 -1.90 → -0.21 -0.02 -2.05", "N* 0.00 -1.90 0.00 → -0.01 -2.03 0.19", "B* -1.03 -1.03 -1.02 → -1.19 -0.80 -1.15", "B* 1.03 1.03 -1.02 → 1.20 1.22 -0.76", "B* 1.02 -1.02 1.03 → 0.77 -1.17 1.21", "B* -1.02 1.02 1.03 → -0.88 0.88 0.88", "N* 0.00 1.90 0.00 → 0.05 1.82 0.00", "N* -1.90 0.00 0.00 → -1.82 -0.01 -0.04", "N* 0.00 0.00 1.91 → 0.01 -0.04 1.82", "N 1.80 -1.80 -1.80 → 1.77 -1.77 -1.77", "B 2.74 -0.91 -0.91 → 2.79 -0.83 -0.88", "B 0.91 -0.91 -2.74 → 0.83 -0.89 -2.78", "B 0.91 -2.74 -0.91 → 0.89 -2.78 -0.84", "N 1.85 1.85 -1.85 → 1.86 1.87 -1.84", "B -0.91 0.91 -2.74 → -0.97 0.93 -2.80", "B -2.74 0.91 -0.91 → -2.74 0.93 -0.92", "B -0.91 2.74 -0.91 → -0.90 2.71 -0.92", "B -0.91 -2.74 0.92 → -0.94 -2.80 0.97", "B -2.74 -0.91 0.92 → -2.71 -0.92 0.91", "B 2.74 0.91 0.92 → 2.81 0.98 0.95", "B 0.91 2.74 0.92 → 0.93 2.74 0.94", "B 0.91 0.91 2.74 → 0.92 0.90 2.72", "B -0.91 -0.91 2.74 → -0.93 -0.93 2.74", "N 1.85 -1.85 1.85 → 1.83 -1.86 1.87", "N -1.85 -1.85 -1.85 → -1.88 -1.84 -1.86", "N -1.80 1.80 -1.80 → -1.83 1.82 -1.82", "N 1.81 1.81 1.81 → 1.82 1.83 1.83", "N -1.81 -1.80 1.81 → -1.82 -1.82 1.83", "N -1.85 1.85 1.85 → -1.78 1.78 1.78"]}, "run_times": ["r²SCAN single point, in the DFT code, 2 runs (129 atoms): 8 to 9 s each on 16 vCPUs (AMD EPYC).", "HSE06 single point, in the DFT code, 2 runs (129 atoms): 26 to 32 s each on 16 vCPUs (AMD EPYC).", "RPA+ single point on r²SCAN's orbitals, in the DFT code, 2 runs (129 atoms): 736 to 789 s each on 32 vCPUs (AMD EPYC).", "RPA+ single point on HSE06's orbitals, in the DFT code, 2 runs (129 atoms): 633 to 933 s each on 32 vCPUs (AMD EPYC).", "CCSD(T) within RPA+ single point on HSE06's orbitals, in the DFT code, 2 runs (129 atoms): 2,074 to 2,327 s each on 32 vCPUs (AMD EPYC)."]}